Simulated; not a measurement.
{"formula": "Tl4NpSe4", "space_group": "C2/m", "property": "effective masses", "method": {"name": "r²SCAN+rVV10 without spin–orbit coupling or phonons, as the bare bands' conductivity masses, averaged over each edge's carriers at 300 K", "program": "The DFT code and BoltzTraP2 26.3.1", "known_error": "We have no test on magnets or on bands as narrow as its electrons', whose masses depend strongly on the functional, and whose real carriers often hop as small polarons."}, "notes": ["A carrier's mass is the harmonic mean over directions.", "The distance to the next band is the least at one k-point, among the states within 0.1 eV of the edge.", "A density-of-states mass is that of one band with both spins which would hold as many carriers.", "The moments are held in their order, which a real crystal may have lost at 300 K. Another order, even of nearly the same energy, can halve or double a heavy mass.", "In reality an actinide's 5f bands are much changed by spin–orbit coupling and by correlation, which are left out, so the figures for any edge that is made of them are only a rough guide.", "Coordinates of k are in the reciprocal axes of the conventional cell.", "The remaining notes are on the crystal's structure and ground state.", "A partly filled 5f shell has several states in r²SCAN, and a calculation can end in one that is up to 0.1 eV per atom above the lowest, with another gap and another ranking of the magnetic orders.", "The ground state's moments on neptunium are the spins alone, without the orbital moments that spin–orbit coupling brings. The real moments on neptunium, and their order, may be quite different, or they may vanish.", "r²SCAN puts the filled 5f levels of neptunium too high and the empty ones too low, so the real gap may be much wider than r²SCAN's.", "r²SCAN+rVV10 can choose the wrong magnetic order, or give one to a crystal that really has none."], "caution": "Some of these results are doubtful; see the notes after them.", "values": {"electron_mass_mₑ": 5.4, "electron_masses_by_direction_mₑ": {"along b": 3.5, "at 3° from the normal to the ab plane": 6.4, "at 3° from a": 9.1}, "electron_density_of_states_mass_mₑ": 6.2, "effective_density_of_conduction_states_at_300_K_per_cm3": 3.9e+20, "conduction_bottom_at": "near k = (0.75, 0.35, −0.04)", "distance_to_the_next_conduction_band_of_its_spin_eV": 0.01, "distance_to_the_conduction_bottom_of_the_other_spin_eV": 0.7, "hole_mass_mₑ": 0.69, "hole_masses_by_direction_mₑ": {"at 12° from a": 0.46, "along b": 0.58, "at 12° from the normal to the ab plane": 2.1}, "hole_density_of_states_mass_mₑ": 0.51, "effective_density_of_valence_states_at_300_K_per_cm3": 9.1e+18, "valence_top_at": "Γ", "distance_to_the_next_valence_band_of_its_spin_eV": 0.34, "distance_to_the_valence_top_of_the_other_spin_eV": 0.26}, "structure": {"cell": {"a": 14.126, "b": 4.237, "c": 10.598, "beta": 121.11}, "sites": [["Tl", "4i", 0.1875, 0, 0.7579], ["Tl", "4i", 0.4213, 0, 0.5999], ["Np", "2a", 0, 0, 0], ["Se", "4i", 0.1715, 0, 0.2947], ["Se", "4i", 0.3921, 0, 0.0591]], "relaxed_in": "r²SCAN+rVV10", "starting_structure": "a calculated one from the Alexandria database"}, "ground_state": {"method": "r²SCAN+rVV10", "program": "dft", "energy_above_hull_meV_per_atom": 0, "magnetic_order": "ferromagnetic", "kind_of_order_is_decided_in_this_method": false}, "notes_on_the_results": {"notes": ["HSE06 puts the conduction bottom at zone-boundary point k = (0.5, 0.5, 0), so the electrons' masses may differ from these.", "The gap of these bands, 0.60 eV, is well under HSE06's, 1.24, so their edges may be other states than the real ones, or have other shapes.", "The remaining notes are on the crystal's structure and ground state.", "The magnetic order is undecided, since the lowest states are too close to rank with confidence.", "The gap depends on the order: in r²SCAN+rVV10 and on the same k-points, another state, with opposed spins and no net moment, has a gap that is 0.08 eV wider."]}, "run_times": {"this_property": ["r²SCAN+rVV10 single point with band energies, 6 runs (9 atoms, 160 k-points, spin-polarised): from 44 s (bands at 1 k-point) to 2.5 min (bands at 320 k-points) on 16 vCPUs, summing to 10 min.", "BoltzTraP2, band interpolation and Boltzmann transport (9 atoms, 7 bands, 574 irreducible k-points): 7 s on 4 vCPUs (AMD EPYC).", "Together these used 2.7 vCPU-hours."]}}